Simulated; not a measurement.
{"formula": "PaOI2", "space_group": "R3m", "property": "orbital make-up of the electronic states", "method": {"name": "r²SCAN+rVV10, with Löwdin's projections of the states", "program": "our DFT code", "known_error": "In our tests on 61 crystals, our DFT code and VASP agreed within 0.05 eV on a centre and 1 point on a share nine times in ten, but another choice of orbitals often changes a share by 10 to 60% of itself, and typically moves a centre by 0.1 eV, or by 0.3 for an early metal's d and 0.7 for a metal's p."}, "notes": ["Our DFT code projects the states on free atoms' orbitals, made orthogonal by Löwdin's method, and our own script averages over energy, so counts and shares are approximate.", "A shell's centre is the mean energy of the middle 80% of its filled states, over all its element's atoms, and its marks are the means around their 10% and 90% points. Its count includes its share of the bonds, so a formally empty shell has one too.", "What a shell has below the lowest energy that is counted, as in the 2s bands of N, O and F, is left out, so its count can be short.", "Energies are from the valence-band top, and states are counted down to −12 eV. A shell may have gaps between its marks, so its centre is a mean and needn't be a level. Weight in a distant band can pull a mark far out, and the centre too.", "In reality the 5f states of Pa are much changed by spin–orbit coupling and by correlation, which are left out, so their figures are only a rough guide.", "The shares of the highest filled and the lowest empty state are means over any states that are degenerate with them. Those within 0.3 eV can differ, since a flatter band nearby can outweigh that state.", "The rest of the states lies in shells that aren't named, such as most elements' outer s, or in no orbital, as between the atoms. Most metals' empty p shells aren't projected on, so their neighbours' counts and shares take in part of that weight.", "The d shell of Pa is wide enough to take in part of the neighbours' states, so its weight in the filled states can be too high.", "These states are calculated without spin–orbit coupling, which would split I 5p.", "The remaining notes are on the crystal's structure and ground state.", "Few compounds of Pa have been made, so a missing competing phase is likelier than usual.", "A partly filled 5f shell has several states in r²SCAN, and a calculation can end in one that is up to 0.1 eV per atom above the lowest, with another gap and another ranking of the magnetic orders.", "r²SCAN puts the filled 5f levels of protactinium too high and the empty ones too low, so the real gap may be much wider than r²SCAN's, as it was by 1.5 to 2 eV in our tests of three dioxides.", "r²SCAN+rVV10 can choose the wrong magnetic order, or give one to a crystal that really has none."], "caution": "The crystal's structure or ground state is in some doubt; see the notes after the results.", "structure": {"cell": {"a": 3.899, "c": 24.705}, "sites": [["Pa", "3a", 0, 0, 0], ["O", "3a", 0, 0, 0.3333], ["I", "3a", 0, 0, 0.5705], ["I", "3a", 0, 0, 0.7628]], "relaxed_in": "r²SCAN+rVV10", "starting_structure": "a calculated one from the Alexandria database"}, "values": {"filled_shells": {"Pa 6d": {"electrons_per_atom": 1.8, "centre_eV": -4.9, "lower_mark_eV": -6.7, "upper_mark_eV": -1.8}, "Pa 5f": {"electrons_per_atom": 1.7, "centre_eV": -2.25, "lower_mark_eV": -5.8, "upper_mark_eV": -0.3}, "O 2p": {"electrons_per_atom": 4.5, "centre_eV": -5.69, "lower_mark_eV": -6.8, "upper_mark_eV": -3.5}, "I 5p": {"electrons_per_atom": 5.1, "centre_eV": -3.42, "lower_mark_eV": -5.0, "upper_mark_eV": -2.2}}, "shares_within_0.3_eV_of_the_valence_band_top_percent": {"Pa 5f": 81, "Pa 6d": 13, "I 5p": 4, "O 2p": 2, "the rest": 1}, "shares_within_0.3_eV_of_the_conduction_band_bottom_percent": {"Pa 5f": 88, "I 5p": 6, "Pa 6d": 4, "O 2p": 1, "the rest": 1}, "shares_of_the_highest_filled_state_percent": {"Pa 5f": 70, "Pa 6d": 19, "O 2p": 6, "I 5p": 4, "the rest": 1}, "shares_of_the_lowest_empty_state_percent": {"Pa 5f": 96, "Pa 6d": 3, "the rest": 1}, "other_spins_edge_below_the_valence_band_top_eV": 1.3, "other_spins_edge_above_the_conduction_band_bottom_eV": 0.21, "top_and_bottom_have_opposite_spins": false}, "ground_state": {"method": "r²SCAN+rVV10", "program": "our DFT code", "energy_above_hull_meV_per_atom": 0, "magnetic_order": "ferromagnetic", "kind_of_order_is_decided_in_this_method": false}, "notes_on_the_results": {"notes": ["The remaining notes are on the crystal's structure and ground state.", "The ground state's moments on protactinium are the spins alone, without the orbital moments that spin–orbit coupling brings. The real moments on protactinium, and their order, may be quite different, or they may vanish.", "The magnetic order is undecided, since the lowest states are too close to rank with confidence."]}, "run_times": {"this_property": ["Our DFT code, r²SCAN+rVV10 single point with density of states (4 atoms, 9×9×9 k-mesh, 17×17×17 k-mesh for the density of states, spin-polarised): 53 s on 16 vCPUs (Intel Xeon)."]}}